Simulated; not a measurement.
{"formula": "RuGe", "space_group": "P2_13", "property": "relaxed structure and ground state", "method": {"name": "OFR2", "program": "VASP 6.6.1", "in_general": "The crystal is relaxed with density functional theory in VASP, a plane-wave PAW code, using OFR2, a meta-GGA functional that takes the density's Laplacian in place of the orbitals' kinetic energy, with spin. DFT starts from a learned potential's guess (PET-MAD or PET-OMat) where that lies near the starting structure, and from the starting structure too where the guess goes far. A few collinear magnetic orders are tried wherever a moment survives, and the relaxation keeps the starting symmetry unless such an order lowers it. All this is at 0 K, for perfectly ordered crystals, without zero-point energy, spin–orbit coupling, a Hubbard U or long-range dispersion forces. VASP gives the energies, forces and stresses, and our own optimiser moves the atoms and the cell, with the stress corrected for the finite cutoff. In our tests 14 of 17 magnets with up to four atoms gave a result, for 4 to 38 core-hours each, and most larger ones hadn't after three hours on 16 CPUs. Its stress missed its energy's slope by enough to move the volumes of elemental H, Mn and Fe by 4 to 5%, and its forces on Zr were noisy by up to 0.08 eV/Å. Two elements that it doesn't take here converged in it to energies that seem too low by over 0.1 eV per atom, and a compound could do the same.", "caveats": ["In our tests this functional took one or more elements, which it isn't run on, to energies that seem too low by over 0.1 eV per atom. A compound could do the same."]}, "values": {"volume_Å3_per_atom": 14.17, "density_g_per_cm3": 10.18, "formation_energy_eV_per_atom": -0.246, "band_gap_eV": 0.15, "least_direct_gap_eV": 0.27, "magnetic_order": "none"}, "structure": {"cell": {"a": 4.839}, "sites": [["Ru", "4a", 0.3722, 0.3722, 0.3722], ["Ge", "4a", 0.6636, 0.6636, 0.6636]], "relaxed_in": "OFR2", "starting_structure": "a calculated one from the Materials Project", "before_relaxation": {"space_group": "P2_13", "cell": {"a": 4.857}, "sites": [["Ru", "4a", 0.3725, 0.3725, 0.3725], ["Ge", "4a", 0.664, 0.664, 0.664]]}}, "notes_on_the_results": {"notes": ["Relaxed RuGe: space group P2_13, 8 atoms in the primitive cell, 14.17 Å³ per atom, 10.18 g/cm³", "Neighbours: Ru has 7 Ge (1 at 2.44, 3 at 2.47 and 3 at 2.79 Å) and 6 Ru at 2.96 Å. Ge has 7 Ru (1 at 2.44, 3 at 2.47 and 3 at 2.79 Å). The shortest Ge–Ge distance is 3.01 Å.", "Formation energy: −0.246 eV per atom, from hcp Ru (space group P6_3/mmc) and Ge (space group Fd-3m).", "Magnetism: no moments survive from a start with parallel spins.", "Band gap (OFR2): 0.15 eV, indirect, from a point near k = (0.21, 0, 0) to a point near k = (0.25, 0.25, 0). The least direct gap is 0.27 eV, at a point near k = (0.3, 0.17, 0). Here k is in the reciprocal axes of the conventional cell."]}, "run_times": {"this_calculation": ["VASP, OFR2 single point, 3 runs (8 atoms): from 2.9 min (256 k-points) to 3.0 min (54 k-points, spin-polarised, light settings) on 4 vCPUs (AMD EPYC), summing to 8.9 min.", "The learned potential PET-OMat, finite-difference Hessian to precondition DFT's relaxation (8 atoms): 9 s on 4 vCPUs (AMD EPYC).", "VASP, OFR2 relaxation (8 atoms, 5×5×5 k-mesh, 3 steps): 82 s on 16 vCPUs (AMD EPYC).", "VASP, OFR2 single point with band energies (8 atoms, 250 k-points, bands at 141 k-points): 2.9 min on 16 vCPUs (AMD EPYC).", "Together these used 1.8 vCPU-hours."]}}